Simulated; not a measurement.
{"formula": "MgZnAl", "space_group": "Imma", "property": "optical response and colour of a metal", "method": {"name": "r²SCAN", "program": "dft", "known_error": "In our tests on 21 metals, its reflectance near 633 nm missed the measured one by 4 percentage points in the median, but by 19 to 28 in copper, TiN and AuAl₂, and in an earlier test by 38 in VN."}, "notes": ["The spectrum is that of independent particles, without local fields or spin–orbit coupling. The free electrons' damping isn't calculated, but taken as 0.1 eV. The transitions between bands are smeared by 0.1 eV, and their lifetimes, which would smooth peaks and dips, are left out.", "A reflectance is a flat surface's at normal incidence, and the colour is that of its mirror reflection in daylight. They and ε are means over polarisations. The film is free-standing and has that mean ε, and the sunlight is AM1.5G. The sphere is far smaller than the wavelength, and a value for a range is a mean over photon energy. The dip is the lowest clear local minimum from 390 to 750 nm, and its place is only rough.", "The lowest plasmon is taken as the first energy at which ε₁ rises through zero with an ε₂ under 2, or under 5 if that zero is sharp. The strongest peak of energy loss can lie far higher. Over 8 eV ε₁ often grazes zero, so the plasmon can be many eV wide, and another zero could have counted. Its energy hasn't been tested against measurement."], "caution": "The crystal's structure or ground state is in some doubt; see the notes after the results.", "values": {"unscreened_plasma_energy_of_free_electrons_eV": 7.78, "least_unscreened_plasma_energy_over_polarisations_eV": 7.14, "polarisation_of_plasmon_and_onset": "along b", "lowest_plasmon_eV": 13.1, "interband_onset_eV": null, "reflectance_percent": {"450 nm": 82, "550 nm": 80, "633 nm": 81, "650 nm": 81}, "permittivity_at_633_nm": {"ε1": -30, "ε2": 23}, "dip_in_reflectance": {"wavelength_nm": 570, "reflectance_percent": 79}, "interband_ε2": {"0.5 eV": 158, "0.75 eV": 127, "1 eV": 58, "1.25 eV": 37, "1.5 eV": 32, "2 eV": 22, "3 eV": 8.8, "5 eV": 1.8}, "plasmonic_quality_−ε1/ε2_at_633_nm": 1.3, "colour_CIELAB": {"L*": 92, "a*": 1, "b*": -1, "C*": 2}, "sunlight_absorbed_by_an_opaque_piece_percent": 16, "daylight_through_a_10_nm_film_percent": 14, "width_of_hyperbolic_range_eV": 0.0, "absorption_of_a_small_sphere_in_water_um2_per_um3": {"400 to 700 nm": 6.2, "700 to 1350 nm": 1.6}, "mean_interband_ε2_from_800_to_2500_nm": 77}, "structure": {"cell": {"a": 5.208, "b": 5.437, "c": 7.32}, "sites": [["Mg", "4e", 0, 0.25, 0.6228], ["Zn", "4c", 0.25, 0.25, 0.25], ["Al", "4a", 0, 0, 0]], "relaxed_in": "r²SCAN", "starting_structure": "a calculated one from the Alexandria database"}, "ground_state": {"method": "r²SCAN", "program": "dft", "energy_above_hull_meV_per_atom": 31, "magnetic_order": "none"}, "notes_on_the_results": {"notes": ["The free electrons' plasma energy is 7.78 eV (7.1 along a, 8.7 along b and 7.3 along c). The plasmon is given for light polarised along b, where the crystal conducts best. With the transitions between bands, the lowest plasmon lies at 13.10 eV, where that polarisation's ε₁ rises through zero and ε₂, with the free electrons' part, is 0.27.", "For light polarised along b, the ε₂ of the transitions between bands is already over 1 at 0.3 eV, the lowest energy that is looked at, so no onset is given. A clear window, in which it stays under 1 just above the plasmon, is looked for only where the plasmon lies under 5 eV.", "At 633 nm, by axis, ε is −21 + 22i along a, −39 + 20i along b and −29 + 27i along c. Depending on the polarisation, it reflects 76% along a, 87% along b and 80% along c, a contrast of 11 points.", "The absorption of a small sphere of it in water has no strong, clear peak between 0.5 and 5 eV, but rises to 79 μm² per μm³ by 5 eV. The sphere's plasmon needs ε₁ near −3.5 and a small ε₂.", "The remaining notes are on the crystal's structure and ground state.", "Another structure of this formula, one built by analogy with a form of CaAuAl, in space group Pnma, lies 27 meV per atom below the crystal."]}, "run_times": {"this_property": ["r²SCAN single point with independent-particle optics (6 atoms, 576 k-points, 288-point k-mesh for the optics, 59 bands, k·p interpolation between the k-points): 75 s on 4 vCPUs (Intel Xeon)."]}}